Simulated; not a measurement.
{"material": "TiRu on GaAs(001)", "family": "metallic compounds on III–V and II–VI semiconductors", "design": {"semiconductor": "GaAs", "face": "(001)", "contact": "TiRu"}, "name": "TiRu on GaAs(001)", "semiconductor": "GaAs", "semiconductor_face": "(001)", "contact": "TiRu", "contact_structure": "relaxed from COD 1537946", "contact_space_group": "Pm-3m", "spin": "none, so any magnetic order is left out", "terminating_element": null, "segregated_element": null, "method": "Periodic cells of alternating semiconductor and contact, each with two interfaces and its own orientation of the contact, which takes the strain. The learned potential PET-MAD chose each cell's endings and arrangement. Our DFT code then relaxed all but the semiconductor's middle in r²SCAN (PAW, 480 eV). A barrier joins r²SCAN's Fermi level to the bulk's HSE06 band edges through the electrostatic potential in that middle, with spin–orbit coupling in the valence edge. It and the interface energy are means of the cell's two interfaces. The interface energy is against the bulk semiconductor and the strained contact, whose strain energy is the learned potential's, at the chemical potentials given, which are in the middle of any range that is left free, and against the pure element for any added atoms. That with no reservoir has each cell at the potentials that favour it least, of those that the two crystals allow. A relaxation has settled once its forces are under 0.12 eV/Å and the next step promises under 0.03 eV, or once they are under 0.35 eV/Å and two steps have gained under 0.03 eV.", "check_against_measurements": {"summary": "This method failed its comparison with measurements on such contacts. Against 47 published barriers of cleanly laid contacts on III–V crystals, nearly all pure metals and two on an antimony-covered face, it was 0.30 eV off (root mean square), and 0.19 eV too low on average. The difference between two contacts on one crystal was 0.22 eV off, which is worse than the 0.17 eV of predicting none, though the difference between two semiconductors under one metal did beat that. These compounds, the ordered alloys and interface energies are unchecked. So these values are this method's, and aren't known to be a real contact's.", "properties": {}}, "notes": ["arsenic's chemical potential is against its layers as r²SCAN relaxed them, which lie much further apart than in grey arsenic", "every interface is clean and at 0 K; the search lets the outer 3 to 4 Å of each crystal mix, which for a reactive metal can take up most or all of the contact, as that may be only 11 Å thick", "the search is short and can miss the lowest arrangement, and the barriers have no image lowering or band bending", "the k-mesh is shifted to leave out the zone's centre, so states at a band's very edge aren't sampled; a negative barrier means that the Fermi level lies in the band, and its size is rough", "VASP supplied the band edges' small steps from the k-mesh to the true extrema, and the spin–orbit shift"], "caution": "Some of these results are doubtful; see the notes after them.", "electron_barrier_eV": 0.51, "hole_barrier_eV": 0.71, "hse06_band_gap_eV": 1.23, "interface_energy_J_per_m2": 1.21, "interface_energy_with_no_reservoir_J_per_m2": 2.09, "values_are": "means over the cells", "cells_without_a_result": 0, "barrier_standard_error_eV": 0.1, "barrier_standard_error_is": "from the difference between a cell's two interfaces", "chemical_potentials_against_the_elements_eV": {"Ga": -0.45, "As": -0.45, "Ti": -0.85, "Ru": -0.85}, "cells": [{"contact_face": "(100)", "contact_strains_percent": [3.4, 3.4], "area_angstrom2": 80.4, "formula": "As47Ga40Ru32Ti40", "electron_barrier_eV": 0.54, "hole_barrier_eV": 0.68, "interface_energy_J_per_m2": 1.01, "k_mesh": [4, 4, 1], "largest_force_eV_per_angstrom": 0.06, "relaxation_settled": true, "thickest_mixed_layer_angstrom": 0.0, "contact_atoms": 72, "contact_atoms_over_3.6_angstrom_from_the_semiconductors": 45, "structure_from_the_learned_potential": {"lattice_angstrom": [[4.01, 8.019, 0.0], [-8.019, 4.01, 0.0], [0.666, -3.904, 38.15]], "species": ["Ti", "Ti", "Ti", "Ti", "Ti", "Ti", "Ti", "Ti", "Ru", "Ru", "Ru", "Ru", "Ru", "Ru", "Ru", "Ru", "Ti", "Ti", "Ti", "Ti", "Ti", "Ti", "Ti", "Ti", "As", "As", "As", "As", "As", "Ga", "Ga", "Ga", "Ga", "Ga", "As", "As", "As", "As", "As", "Ga", "Ga", "Ga", "Ga", "Ga", "As", "As", "As", "As", "As", "Ga", "Ga", "Ga", "Ga", "Ga", "As", "As", "As", "As", "As", "Ga", "Ga", "Ga", "Ga", "Ga", "As", "As", "As", "As", "As", "Ga", "Ga", "Ga", "Ga", "Ga", "As", "As", "As", "As", "As", "Ga", "Ga", "Ga", "Ga", "Ga", "As", "As", "As", "As", "As", "Ga", "Ga", "Ga", "Ga", "Ga", "As", "As", "As", "As", "As", "Ga", "Ga", "Ga", "Ga", "Ga", "As", "As", "As", "As", "As", "As", "As", "Ti", "Ti", "Ti", "Ti", "Ti", "Ti", "Ti", "Ti", "Ru", "Ru", "Ru", "Ru", "Ru", "Ru", "Ru", "Ru", "Ti", "Ti", "Ti", "Ti", "Ti", "Ti", "Ti", "Ti", "Ru", "Ru", "Ru", "Ru", "Ru", "Ru", "Ru", "Ru", "Ti", "Ti", "Ti", "Ti", "Ti", "Ti", "Ti", "Ti", "Ru", "Ru", "Ru", "Ru", "Ru", "Ru", "Ru", "Ru"], "cartesian_positions_angstrom": [[-0.114, 9.049, -15.855], [-5.141, 4.042, -15.821], [-6.138, 7.054, -15.803], [-3.127, 8.058, -15.8], [0.895, 6.047, -15.79], [-2.119, 5.046, -15.79], [-1.122, 2.032, -15.777], [-4.137, 11.054, -15.753], [-2.123, 10.062, -14.292], [-0.111, 4.04, -14.286], [-3.146, 3.063, -14.288], [-1.128, 7.046, -14.285], [1.894, 8.052, -14.258], [-5.105, 9.036, -14.253], [-7.133, 5.04, -14.239], [-4.135, 6.047, -14.247], [-0.143, 9.088, -12.924], [-5.22, 4.019, -12.772], [-6.12, 7.053, -12.766], [1.055, 6.107, -12.746], [-3.092, 8.182, -12.736], [-1.186, 2.014, -12.669], [-2.126, 5.082, -12.632], [-4.16, 10.844, -12.555], [-0.044, 4.094, -11.656], [-3.294, 2.979, -11.59], [-0.931, 7.194, -11.593], [-7.291, 4.938, -11.546], [-4.118, 6.203, -11.417], [2.43, 6.074, -10.26], [-2.725, 10.001, -10.234], [-1.644, 1.931, -9.944], [-2.186, 6.038, -9.714], [-5.9, 5.931, -9.658], [2.024, 4.124, -8.604], [2.024, 7.93, -8.576], [-2.104, 8.156, -8.53], [-5.999, 3.804, -8.519], [-1.966, 3.942, -8.475], [-0.004, 8.029, -7.16], [3.994, 8.017, -7.095], [0.043, 4.063, -7.085], [-4.058, 8.03, -7.065], [-3.994, 3.939, -7.066], [-4.001, 1.96, -5.665], [-4.02, 5.992, -5.693], [-4.02, 10.032, -5.66], [0.014, 2.022, -5.697], [0.0, 6.051, -5.684], [2.005, 6.015, -4.253], [-2.005, 2.005, -4.253], [-2.005, 6.015, -4.253], [-2.005, 10.024, -4.253], [-6.015, 6.015, -4.253], [2.005, 8.019, -2.835], [-2.005, 4.01, -2.835], [-2.005, 8.019, -2.835], [-6.015, 4.01, -2.835], [2.005, 4.01, -2.835], [-4.01, 8.019, -1.418], [4.01, 8.019, -1.418], [0.0, 4.01, -1.418], [0.0, 8.019, -1.418], [-4.01, 4.01, -1.418], [-4.01, 10.024, 0.0], [0.0, 2.005, 0.0], [0.0, 6.015, 0.0], [-4.01, 2.005, 0.0], [-4.01, 6.015, 0.0], [-2.005, 6.015, 1.418], [-2.005, 10.024, 1.418], [-6.015, 6.015, 1.418], [2.005, 6.015, 1.418], [-2.005, 2.005, 1.418], [-2.005, 8.019, 2.835], [-6.015, 4.01, 2.835], [2.005, 4.01, 2.835], [2.005, 8.019, 2.835], [-2.005, 4.01, 2.835], [0.0, 4.01, 4.253], [0.0, 8.019, 4.253], [-4.01, 4.01, 4.253], [-4.01, 8.019, 4.253], [0.0, 0.0, 4.253], [0.006, 6.016, 5.672], [-4.037, 1.996, 5.652], [-3.976, 6.02, 5.663], [-4.051, 10.021, 5.677], [0.001, 2.01, 5.722], [-2.039, 9.976, 7.052], [-1.979, 6.02, 7.089], [-2.075, 2.011, 7.101], [-5.941, 6.056, 7.108], [1.972, 6.055, 7.124], [-5.992, 3.951, 8.438], [-2.004, 4.026, 8.533], [-1.939, 8.006, 8.541], [1.944, 8.046, 8.582], [2.045, 4.09, 8.586], [0.022, 3.176, 9.618], [0.046, 0.698, 9.629], [-4.039, 4.015, 9.905], [-3.927, 7.895, 9.947], [-0.012, 8.133, 10.15], [-4.721, 5.981, 11.238], [-3.521, 2.294, 11.749], [-2.664, 9.131, 11.966], [1.625, 7.036, 12.06], [-7.414, 4.163, 12.054], [-0.294, 3.22, 12.1], [-1.482, 6.075, 12.116], [-0.485, 8.195, 12.888], [-1.482, 1.201, 13.098], [-2.525, 4.149, 13.221], [-3.537, 7.087, 13.201], [-5.464, 3.121, 13.209], [-6.334, 6.141, 13.22], [-4.466, 10.149, 13.309], [0.595, 5.156, 13.332], [-3.452, 2.14, 14.709], [-2.453, 9.171, 14.724], [1.555, 7.176, 14.758], [-1.459, 6.148, 14.767], [-7.476, 4.153, 14.776], [-5.446, 8.144, 14.779], [-4.459, 5.113, 14.784], [-0.454, 3.145, 14.791], [-0.455, 8.153, 16.208], [-1.459, 1.143, 16.259], [-2.457, 4.15, 16.281], [-5.468, 3.14, 16.28], [-3.462, 7.151, 16.288], [-6.465, 6.155, 16.296], [-4.47, 10.159, 16.31], [0.55, 5.153, 16.313], [-1.455, 6.156, 17.787], [-0.455, 3.141, 17.799], [-5.462, 8.154, 17.812], [-4.462, 5.149, 17.806], [-3.461, 2.136, 17.774], [1.548, 7.161, 17.785], [-7.471, 4.146, 17.792], [-2.453, 9.155, 17.78], [-2.46, 4.148, 19.315], [-1.456, 1.139, 19.313], [-6.469, 6.15, 19.326], [-5.468, 3.145, 19.316], [-0.456, 8.156, 19.29], [0.547, 5.15, 19.309], [-4.464, 10.162, 19.33], [-3.462, 7.154, 19.331], [-1.46, 6.154, 20.83], [-0.456, 3.138, 20.846], [-5.46, 8.155, 20.853], [-4.463, 5.15, 20.85], [-3.46, 2.14, 20.852], [1.555, 7.16, 20.844], [-7.473, 4.146, 20.845], [-2.462, 9.157, 20.856]]}, "structure_relaxed_in_r2scan": {"lattice_angstrom": [[4.01, 8.019, 0.0], [-8.019, 4.01, 0.0], [0.675, -3.904, 38.032]], "species": ["Ti", "Ti", "Ti", "Ti", "Ti", "Ti", "Ti", "Ti", "Ru", "Ru", "Ru", "Ru", "Ru", "Ru", "Ru", "Ru", "Ti", "Ti", "Ti", "Ti", "Ti", "Ti", "Ti", "Ti", "As", "As", "As", "As", "As", "Ga", "Ga", "Ga", "Ga", "Ga", "As", "As", "As", "As", "As", "Ga", "Ga", "Ga", "Ga", "Ga", "As", "As", "As", "As", "As", "Ga", "Ga", "Ga", "Ga", "Ga", "As", "As", "As", "As", "As", "Ga", "Ga", "Ga", "Ga", "Ga", "As", "As", "As", "As", "As", "Ga", "Ga", "Ga", "Ga", "Ga", "As", "As", "As", "As", "As", "Ga", "Ga", "Ga", "Ga", "Ga", "As", "As", "As", "As", "As", "Ga", "Ga", "Ga", "Ga", "Ga", "As", "As", "As", "As", "As", "Ga", "Ga", "Ga", "Ga", "Ga", "As", "As", "As", "As", "As", "As", "As", "Ti", "Ti", "Ti", "Ti", "Ti", "Ti", "Ti", "Ti", "Ru", "Ru", "Ru", "Ru", "Ru", "Ru", "Ru", "Ru", "Ti", "Ti", "Ti", "Ti", "Ti", "Ti", "Ti", "Ti", "Ru", "Ru", "Ru", "Ru", "Ru", "Ru", "Ru", "Ru", "Ti", "Ti", "Ti", "Ti", "Ti", "Ti", "Ti", "Ti", "Ru", "Ru", "Ru", "Ru", "Ru", "Ru", "Ru", "Ru"], "cartesian_positions_angstrom": [[-0.098, 9.037, -15.797], [-5.131, 4.038, -15.784], [-6.126, 7.05, -15.758], [-3.11, 8.048, -15.756], [0.898, 6.044, -15.746], [-2.109, 5.035, -15.709], [-1.105, 2.026, -15.682], [-4.129, 11.057, -15.716], [-2.111, 10.056, -14.265], [-0.095, 4.041, -14.245], [-3.138, 3.047, -14.255], [-1.106, 7.053, -14.25], [1.912, 8.04, -14.224], [-5.089, 9.035, -14.234], [-7.121, 5.019, -14.236], [-4.124, 6.039, -14.237], [-0.133, 9.078, -12.884], [-5.176, 4.043, -12.813], [-6.116, 7.036, -12.78], [1.054, 6.079, -12.756], [-3.077, 8.137, -12.748], [-1.184, 2.015, -12.609], [-2.096, 5.053, -12.637], [-4.174, 10.85, -12.616], [-0.012, 4.072, -11.582], [-3.313, 2.998, -11.544], [-0.891, 7.178, -11.53], [-7.261, 4.876, -11.529], [-4.108, 6.236, -11.371], [2.341, 6.112, -10.286], [-2.731, 9.981, -10.282], [-1.599, 1.97, -9.929], [-2.184, 6.052, -9.685], [-5.937, 5.933, -9.665], [2.009, 4.134, -8.601], [2.022, 7.961, -8.564], [-2.108, 8.174, -8.504], [-5.99, 3.791, -8.526], [-1.973, 3.956, -8.448], [-0.008, 8.037, -7.156], [4.01, 8.015, -7.104], [0.05, 4.064, -7.075], [-4.07, 8.032, -7.06], [-4.009, 3.947, -7.061], [-4.002, 1.967, -5.656], [-4.022, 5.997, -5.683], [-4.022, 10.037, -5.652], [0.015, 2.018, -5.691], [-0.001, 6.057, -5.677], [2.005, 6.015, -4.253], [-2.005, 2.005, -4.253], [-2.005, 6.015, -4.253], [-2.005, 10.024, -4.253], [-6.015, 6.015, -4.253], [2.005, 8.019, -2.835], [-2.005, 4.01, -2.835], [-2.005, 8.019, -2.835], [-6.015, 4.01, -2.835], [2.005, 4.01, -2.835], [-4.01, 8.019, -1.418], [4.01, 8.019, -1.418], [0.0, 4.01, -1.418], [0.0, 8.019, -1.418], [-4.01, 4.01, -1.418], [-4.01, 10.024, 0.0], [0.0, 2.005, 0.0], [0.0, 6.015, 0.0], [-4.01, 2.005, 0.0], [-4.01, 6.015, 0.0], [-2.005, 6.015, 1.418], [-2.005, 10.024, 1.418], [-6.015, 6.015, 1.418], [2.005, 6.015, 1.418], [-2.005, 2.005, 1.418], [-2.005, 8.019, 2.835], [-6.015, 4.01, 2.835], [2.005, 4.01, 2.835], [2.005, 8.019, 2.835], [-2.005, 4.01, 2.835], [0.0, 4.01, 4.253], [0.0, 8.019, 4.253], [-4.01, 4.01, 4.253], [-4.01, 8.019, 4.253], [0.0, 0.0, 4.253], [-0.012, 6.021, 5.656], [-4.037, 1.998, 5.646], [-3.988, 6.018, 5.658], [-4.064, 10.029, 5.669], [-0.013, 2.012, 5.722], [-2.047, 9.993, 7.033], [-1.993, 6.0, 7.084], [-2.09, 2.011, 7.122], [-5.953, 6.05, 7.107], [1.949, 6.085, 7.108], [-5.969, 3.944, 8.448], [-2.031, 4.033, 8.561], [-1.961, 8.013, 8.488], [1.9, 8.043, 8.6], [1.996, 4.112, 8.538], [0.003, 3.148, 9.622], [0.039, 0.67, 9.604], [-4.045, 4.074, 9.995], [-3.961, 7.889, 9.859], [-0.1, 8.112, 10.173], [-4.788, 6.08, 11.19], [-3.478, 2.311, 11.835], [-2.643, 9.099, 11.99], [1.672, 7.008, 12.067], [-7.345, 4.172, 12.015], [-0.233, 3.184, 12.108], [-1.525, 6.002, 12.086], [-0.461, 8.139, 12.831], [-1.454, 1.169, 13.162], [-2.461, 4.108, 13.366], [-3.529, 7.055, 13.248], [-5.457, 3.103, 13.269], [-6.283, 6.141, 13.274], [-4.45, 10.134, 13.374], [0.612, 5.156, 13.369], [-3.428, 2.115, 14.741], [-2.455, 9.131, 14.755], [1.586, 7.139, 14.776], [-1.442, 6.123, 14.787], [-7.45, 4.136, 14.785], [-5.428, 8.124, 14.809], [-4.428, 5.087, 14.816], [-0.419, 3.128, 14.811], [-0.44, 8.135, 16.149], [-1.435, 1.12, 16.24], [-2.429, 4.131, 16.32], [-5.446, 3.112, 16.276], [-3.433, 7.134, 16.277], [-6.436, 6.135, 16.294], [-4.442, 10.141, 16.329], [0.574, 5.14, 16.307], [-1.437, 6.144, 17.772], [-0.434, 3.128, 17.786], [-5.443, 8.147, 17.798], [-4.445, 5.138, 17.796], [-3.446, 2.123, 17.763], [1.567, 7.149, 17.772], [-7.454, 4.131, 17.777], [-2.438, 9.144, 17.769], [-2.441, 4.139, 19.294], [-1.439, 1.13, 19.281], [-6.448, 6.14, 19.294], [-5.452, 3.133, 19.278], [-0.436, 8.146, 19.24], [0.567, 5.146, 19.275], [-4.448, 10.156, 19.317], [-3.447, 7.143, 19.289], [-1.44, 6.149, 20.773], [-0.435, 3.131, 20.789], [-5.442, 8.151, 20.791], [-4.449, 5.142, 20.788], [-3.441, 2.134, 20.786], [1.572, 7.15, 20.786], [-7.456, 4.139, 20.791], [-2.444, 9.152, 20.788]]}}, {"contact_face": "(110)", "contact_strains_percent": [3.4, -2.5], "area_angstrom2": 80.4, "formula": "As45Ga40Ru42Ti44", "electron_barrier_eV": 0.44, "hole_barrier_eV": 0.78, "interface_energy_J_per_m2": 1.47, "rough_electron_barriers_at_the_semiconductors_upper_and_lower_faces_from_the_field_in_its_middle_eV": [0.61, 0.28], "k_mesh": [4, 4, 1], "largest_force_eV_per_angstrom": 0.099, "relaxation_settled": true, "thickest_mixed_layer_angstrom": 0.2, "contact_atoms": 86, "contact_atoms_over_3.6_angstrom_from_the_semiconductors": 61, "structure_from_the_learned_potential": {"lattice_angstrom": [[4.01, 8.019, 0.0], [-8.019, 4.01, 0.0], [-2.0, 5.085, 39.628]], "species": ["Ti", "Ti", "Ti", "Ti", "Ti", "Ti", "Ru", "Ru", "Ru", "Ru", "Ru", "Ru", "Ru", "Ti", "Ru", "Ru", "Ru", "Ti", "Ti", "Ru", "Ti", "Ru", "Ti", "Ti", "Ti", "As", "As", "As", "Ti", "As", "As", "Ga", "Ga", "Ga", "Ga", "Ga", "As", "As", "As", "As", "As", "Ga", "Ga", "Ga", "Ga", "Ga", "As", "As", "As", "As", "As", "Ga", "Ga", "Ga", "Ga", "Ga", "As", "As", "As", "As", "As", "Ga", "Ga", "Ga", "Ga", "Ga", "As", "As", "As", "As", "As", "Ga", "Ga", "Ga", "Ga", "Ga", "As", "As", "As", "As", "As", "Ga", "Ga", "Ga", "Ga", "Ga", "As", "As", "As", "As", "As", "Ga", "Ga", "Ga", "Ga", "Ga", "As", "As", "As", "As", "As", "Ga", "Ga", "Ga", "Ga", "Ga", "As", "As", "As", "As", "As", "Ti", "Ti", "Ru", "Ru", "Ti", "Ru", "Ti", "Ti", "Ru", "Ru", "Ti", "Ru", "Ru", "Ru", "Ru", "Ru", "Ru", "Ru", "Ti", "Ti", "Ti", "Ti", "Ti", "Ti", "Ru", "Ru", "Ru", "Ru", "Ru", "Ru", "Ti", "Ti", "Ti", "Ti", "Ti", "Ti", "Ru", "Ru", "Ru", "Ru", "Ru", "Ru", "Ti", "Ti", "Ti", "Ti", "Ti", "Ti", "Ru", "Ru", "Ru", "Ru", "Ru", "Ru", "Ti", "Ti", "Ti", "Ti", "Ti", "Ti"], "cartesian_positions_angstrom": [[-3.146, 4.815, -15.654], [-0.422, 3.456, -15.632], [-1.14, 8.785, -15.616], [1.547, 7.487, -15.615], [-3.781, 10.125, -15.591], [-5.812, 6.134, -15.54], [-5.501, 3.469, -15.64], [-2.812, 2.106, -15.629], [1.898, 4.782, -15.611], [-0.767, 6.173, -15.586], [-3.459, 7.439, -15.568], [-0.119, 0.813, -15.553], [-1.811, 4.139, -13.638], [-4.238, 2.802, -13.571], [-2.496, 9.496, -13.567], [2.878, 6.831, -13.566], [-4.46, 5.339, -13.521], [0.594, 5.426, -13.485], [-1.472, 1.562, -13.442], [0.882, 2.869, -13.424], [-2.098, 6.783, -13.35], [0.232, 8.152, -13.359], [-4.737, 8.104, -13.265], [-6.86, 4.141, -13.256], [-2.722, 4.161, -11.565], [-3.866, 9.985, -11.523], [-0.154, 6.518, -11.324], [0.255, 9.761, -11.311], [2.193, 7.62, -11.308], [-4.167, 6.318, -11.294], [0.104, 1.706, -11.286], [1.621, 4.518, -11.136], [-1.902, 9.936, -10.011], [-2.092, 6.277, -9.865], [-1.825, 1.99, -9.71], [-6.015, 5.842, -9.684], [1.926, 4.024, -8.651], [2.086, 7.855, -8.589], [-2.027, 4.112, -8.55], [-5.971, 3.82, -8.451], [-2.009, 8.116, -8.391], [0.019, 4.03, -7.124], [-4.091, 8.068, -7.119], [0.104, 8.01, -7.113], [-4.016, 12.003, -7.09], [-4.008, 3.991, -7.036], [-3.981, 1.979, -5.67], [-4.025, 6.039, -5.705], [-4.03, 10.024, -5.662], [0.002, 2.009, -5.71], [0.006, 6.015, -5.691], [2.005, 6.015, -4.253], [-2.005, 2.005, -4.253], [-2.005, 6.015, -4.253], [-2.005, 10.024, -4.253], [-6.015, 6.015, -4.253], [2.005, 8.019, -2.835], [-2.005, 4.01, -2.835], [-2.005, 8.019, -2.835], [-6.015, 4.01, -2.835], [2.005, 4.01, -2.835], [-4.01, 8.019, -1.418], [4.01, 8.019, -1.418], [0.0, 4.01, -1.418], [0.0, 8.019, -1.418], [-4.01, 4.01, -1.418], [-4.01, 10.024, 0.0], [0.0, 2.005, 0.0], [0.0, 6.015, 0.0], [-4.01, 2.005, 0.0], [-4.01, 6.015, 0.0], [-2.005, 6.015, 1.418], [-2.005, 10.024, 1.418], [-6.015, 6.015, 1.418], [2.005, 6.015, 1.418], [-2.005, 2.005, 1.418], [-2.005, 8.019, 2.835], [-6.015, 4.01, 2.835], [2.005, 4.01, 2.835], [2.005, 8.019, 2.835], [-2.005, 4.01, 2.835], [0.0, 4.01, 4.253], [0.0, 8.019, 4.253], [-4.01, 4.01, 4.253], [-4.01, 8.019, 4.253], [0.0, 0.0, 4.253], [-0.016, 6.032, 5.71], [-4.041, 1.994, 5.689], [-4.021, 6.019, 5.702], [-4.038, 10.002, 5.65], [0.032, 2.016, 5.627], [-1.964, 2.039, 6.991], [-2.078, 9.974, 7.097], [2.008, 5.908, 7.114], [-6.046, 6.149, 7.122], [-2.031, 6.041, 7.155], [2.144, 8.053, 8.365], [-6.074, 3.998, 8.397], [-1.902, 3.978, 8.502], [-5.753, 8.039, 8.646], [-2.073, 8.041, 8.688], [-4.026, 3.849, 9.623], [0.151, 8.093, 9.653], [0.174, 4.062, 9.862], [-3.983, 12.022, 9.92], [-2.859, 8.036, 11.132], [-0.045, 10.002, 11.224], [-4.814, 10.113, 11.289], [0.046, 6.299, 11.31], [0.52, 1.98, 11.35], [-4.056, 5.427, 11.418], [3.916, 7.938, 13.062], [1.89, 3.878, 13.085], [-5.823, 5.264, 13.185], [-1.061, 7.85, 13.215], [-1.513, 10.555, 13.192], [1.629, 6.539, 13.214], [1.302, 9.222, 13.232], [-0.879, 5.044, 13.243], [-3.194, 3.848, 13.285], [-3.748, 9.208, 13.297], [-3.382, 6.634, 13.373], [-0.469, 2.558, 13.447], [-0.119, 9.864, 15.347], [0.567, 4.557, 15.364], [-2.784, 11.243, 15.363], [-4.806, 7.232, 15.374], [2.551, 8.522, 15.394], [-2.108, 5.862, 15.406], [0.221, 7.189, 15.358], [-4.471, 4.537, 15.368], [-5.102, 9.891, 15.371], [0.872, 1.881, 15.396], [-2.409, 8.571, 15.41], [-1.833, 3.189, 15.448], [-5.797, 5.213, 17.554], [-3.783, 9.223, 17.551], [-0.454, 2.533, 17.562], [1.556, 6.536, 17.555], [-3.135, 3.863, 17.562], [-1.112, 7.877, 17.554], [3.893, 7.879, 17.546], [1.89, 3.88, 17.547], [1.214, 9.193, 17.556], [-0.778, 5.208, 17.562], [-1.452, 10.563, 17.552], [-3.462, 6.547, 17.557], [-2.787, 11.223, 19.699], [-4.792, 7.214, 19.697], [2.556, 8.543, 19.704], [0.55, 4.537, 19.703], [-0.117, 9.879, 19.707], [-2.121, 5.876, 19.702], [2.891, 5.878, 19.703], [0.886, 1.863, 19.697], [0.218, 7.207, 19.708], [-1.792, 3.196, 19.713], [-2.451, 8.552, 19.706], [-4.462, 4.54, 19.705], [-3.787, 9.219, 21.849], [-5.799, 5.207, 21.834], [1.548, 6.542, 21.846], [-0.455, 2.526, 21.852], [-1.118, 7.875, 21.857], [-3.123, 3.871, 21.855], [1.877, 3.864, 21.845], [3.894, 7.885, 21.853], [-0.788, 5.213, 21.87], [1.216, 9.201, 21.874], [-3.459, 6.543, 21.851], [-1.445, 10.558, 21.856]]}, "structure_relaxed_in_r2scan": {"lattice_angstrom": [[4.01, 8.019, 0.0], [-8.019, 4.01, 0.0], [-1.975, 5.098, 39.594]], "species": ["Ti", "Ti", "Ti", "Ti", "Ti", "Ti", "Ru", "Ru", "Ru", "Ru", "Ru", "Ru", "Ru", "Ti", "Ru", "Ru", "Ru", "Ti", "Ti", "Ru", "Ti", "Ru", "Ti", "Ti", "Ti", "As", "As", "As", "Ti", "As", "As", "Ga", "Ga", "Ga", "Ga", "Ga", "As", "As", "As", "As", "As", "Ga", "Ga", "Ga", "Ga", "Ga", "As", "As", "As", "As", "As", "Ga", "Ga", "Ga", "Ga", "Ga", "As", "As", "As", "As", "As", "Ga", "Ga", "Ga", "Ga", "Ga", "As", "As", "As", "As", "As", "Ga", "Ga", "Ga", "Ga", "Ga", "As", "As", "As", "As", "As", "Ga", "Ga", "Ga", "Ga", "Ga", "As", "As", "As", "As", "As", "Ga", "Ga", "Ga", "Ga", "Ga", "As", "As", "As", "As", "As", "Ga", "Ga", "Ga", "Ga", "Ga", "As", "As", "As", "As", "As", "Ti", "Ti", "Ru", "Ru", "Ti", "Ru", "Ti", "Ti", "Ru", "Ru", "Ti", "Ru", "Ru", "Ru", "Ru", "Ru", "Ru", "Ru", "Ti", "Ti", "Ti", "Ti", "Ti", "Ti", "Ru", "Ru", "Ru", "Ru", "Ru", "Ru", "Ti", "Ti", "Ti", "Ti", "Ti", "Ti", "Ru", "Ru", "Ru", "Ru", "Ru", "Ru", "Ti", "Ti", "Ti", "Ti", "Ti", "Ti", "Ru", "Ru", "Ru", "Ru", "Ru", "Ru", "Ti", "Ti", "Ti", "Ti", "Ti", "Ti"], "cartesian_positions_angstrom": [[-3.176, 4.805, -15.643], [-0.457, 3.43, -15.628], [-1.145, 8.773, -15.608], [1.524, 7.472, -15.6], [-3.809, 10.119, -15.608], [-5.832, 6.116, -15.534], [-5.521, 3.46, -15.626], [-2.837, 2.09, -15.618], [1.878, 4.757, -15.616], [-0.792, 6.156, -15.577], [-3.486, 7.437, -15.561], [-0.136, 0.793, -15.559], [-1.831, 4.111, -13.613], [-4.263, 2.787, -13.559], [-2.543, 9.477, -13.55], [2.834, 6.796, -13.584], [-4.492, 5.285, -13.481], [0.545, 5.398, -13.517], [-1.524, 1.534, -13.436], [0.862, 2.875, -13.44], [-2.114, 6.753, -13.378], [0.187, 8.158, -13.347], [-4.758, 8.081, -13.333], [-6.882, 4.119, -13.292], [-2.749, 4.163, -11.519], [-3.784, 10.048, -11.489], [-0.147, 6.522, -11.321], [0.279, 9.754, -11.292], [2.214, 7.596, -11.277], [-4.162, 6.381, -11.286], [0.134, 1.657, -11.282], [1.724, 4.621, -11.164], [-1.85, 9.942, -9.966], [-2.087, 6.325, -9.865], [-1.776, 1.988, -9.702], [-5.995, 5.848, -9.69], [1.938, 4.04, -8.646], [2.09, 7.854, -8.576], [-2.028, 4.136, -8.565], [-5.965, 3.841, -8.422], [-2.005, 8.12, -8.343], [0.025, 4.04, -7.138], [-4.109, 8.065, -7.11], [0.115, 8.015, -7.102], [-4.017, 12.011, -7.078], [-3.988, 4.003, -7.041], [-3.98, 1.988, -5.661], [-4.02, 6.043, -5.685], [-4.027, 10.027, -5.648], [-0.001, 2.023, -5.699], [0.008, 6.015, -5.678], [2.005, 6.015, -4.253], [-2.005, 2.005, -4.253], [-2.005, 6.015, -4.253], [-2.005, 10.024, -4.253], [-6.015, 6.015, -4.253], [2.005, 8.019, -2.835], [-2.005, 4.01, -2.835], [-2.005, 8.019, -2.835], [-6.015, 4.01, -2.835], [2.005, 4.01, -2.835], [-4.01, 8.019, -1.418], [4.01, 8.019, -1.418], [0.0, 4.01, -1.418], [0.0, 8.019, -1.418], [-4.01, 4.01, -1.418], [-4.01, 10.024, 0.0], [0.0, 2.005, 0.0], [0.0, 6.015, 0.0], [-4.01, 2.005, 0.0], [-4.01, 6.015, 0.0], [-2.005, 6.015, 1.418], [-2.005, 10.024, 1.418], [-6.015, 6.015, 1.418], [2.005, 6.015, 1.418], [-2.005, 2.005, 1.418], [-2.005, 8.019, 2.835], [-6.015, 4.01, 2.835], [2.005, 4.01, 2.835], [2.005, 8.019, 2.835], [-2.005, 4.01, 2.835], [0.0, 4.01, 4.253], [0.0, 8.019, 4.253], [-4.01, 4.01, 4.253], [-4.01, 8.019, 4.253], [0.0, 0.0, 4.253], [-0.013, 6.032, 5.701], [-4.044, 1.996, 5.677], [-4.018, 6.019, 5.696], [-4.036, 10.007, 5.645], [0.034, 2.014, 5.621], [-1.968, 2.039, 6.981], [-2.07, 9.972, 7.093], [2.01, 5.905, 7.112], [-6.044, 6.152, 7.122], [-2.023, 6.046, 7.154], [2.156, 8.057, 8.355], [-6.072, 4.004, 8.386], [-1.895, 3.976, 8.48], [-5.75, 8.038, 8.647], [-2.068, 8.046, 8.688], [-4.02, 3.846, 9.611], [0.166, 8.096, 9.653], [0.166, 4.074, 9.887], [-3.972, 12.035, 9.921], [-2.905, 8.031, 11.134], [-0.042, 10.019, 11.225], [-4.836, 10.141, 11.274], [0.038, 6.308, 11.309], [0.573, 1.969, 11.332], [-4.014, 5.405, 11.42], [3.926, 7.948, 13.093], [1.864, 3.875, 13.19], [-5.82, 5.234, 13.183], [-1.065, 7.844, 13.218], [-1.535, 10.532, 13.207], [1.616, 6.557, 13.204], [1.31, 9.228, 13.257], [-0.89, 5.038, 13.257], [-3.189, 3.859, 13.285], [-3.758, 9.219, 13.275], [-3.393, 6.653, 13.379], [-0.47, 2.552, 13.416], [-0.118, 9.866, 15.35], [0.56, 4.55, 15.363], [-2.798, 11.241, 15.353], [-4.806, 7.224, 15.375], [2.567, 8.522, 15.384], [-2.116, 5.859, 15.396], [0.224, 7.19, 15.387], [-4.474, 4.524, 15.388], [-5.115, 9.893, 15.402], [0.883, 1.869, 15.428], [-2.417, 8.57, 15.437], [-1.825, 3.183, 15.475], [-5.796, 5.205, 17.547], [-3.786, 9.219, 17.538], [-0.452, 2.53, 17.554], [1.556, 6.537, 17.544], [-3.132, 3.864, 17.549], [-1.113, 7.873, 17.535], [3.897, 7.874, 17.544], [1.891, 3.876, 17.551], [1.216, 9.196, 17.555], [-0.78, 5.202, 17.561], [-1.448, 10.554, 17.55], [-3.466, 6.544, 17.553], [-2.79, 11.215, 19.692], [-4.794, 7.216, 19.691], [2.557, 8.545, 19.691], [0.55, 4.534, 19.692], [-0.115, 9.88, 19.693], [-2.122, 5.871, 19.69], [2.892, 5.879, 19.703], [0.887, 1.859, 19.698], [0.216, 7.205, 19.699], [-1.788, 3.195, 19.709], [-2.455, 8.548, 19.7], [-4.461, 4.534, 19.702], [-3.789, 9.218, 21.841], [-5.801, 5.204, 21.83], [1.549, 6.543, 21.832], [-0.453, 2.524, 21.838], [-1.118, 7.871, 21.839], [-3.121, 3.871, 21.842], [1.885, 3.862, 21.84], [3.893, 7.883, 21.845], [-0.786, 5.211, 21.858], [1.216, 9.203, 21.863], [-3.452, 6.536, 21.841], [-1.448, 10.554, 21.853]]}}, {"contact_face": "(100)", "contact_strains_percent": [-2.5, -2.5], "area_angstrom2": 80.4, "formula": "As47Ga40Ru36Ti47", "electron_barrier_eV": 0.55, "hole_barrier_eV": 0.67, "interface_energy_J_per_m2": 1.15, "rough_electron_barriers_at_the_semiconductors_upper_and_lower_faces_from_the_field_in_its_middle_eV": [0.31, 0.8], "k_mesh": [4, 4, 1], "largest_force_eV_per_angstrom": 0.115, "relaxation_settled": true, "thickest_mixed_layer_angstrom": 0.9, "contact_atoms": 83, "contact_atoms_over_3.6_angstrom_from_the_semiconductors": 53, "structure_from_the_learned_potential": {"lattice_angstrom": [[4.01, 8.019, 0.0], [-8.019, 4.01, 0.0], [-3.086, -2.15, 39.212]], "species": ["Ti", "Ti", "Ti", "Ti", "Ti", "Ti", "Ti", "Ti", "Ti", "Ru", "Ru", "Ru", "Ru", "Ru", "Ru", "Ru", "Ru", "Ru", "Ti", "Ti", "Ti", "Ti", "Ti", "Ti", "Ti", "Ti", "Ti", "As", "As", "As", "As", "As", "As", "Ti", "Ga", "Ga", "Ga", "Ga", "Ga", "As", "As", "As", "As", "As", "Ga", "Ga", "Ga", "Ga", "Ga", "As", "As", "As", "As", "As", "Ga", "Ga", "Ga", "Ga", "Ga", "As", "As", "As", "As", "As", "Ga", "Ga", "Ga", "Ga", "Ga", "As", "As", "As", "As", "As", "Ga", "Ga", "Ga", "Ga", "Ga", "As", "As", "As", "As", "As", "Ga", "Ga", "Ga", "Ga", "Ga", "As", "As", "As", "As", "As", "Ga", "Ga", "Ga", "Ga", "Ga", "As", "As", "As", "As", "As", "Ga", "Ga", "Ga", "Ga", "Ga", "As", "Ti", "As", "As", "As", "As", "As", "Ti", "Ti", "Ti", "Ti", "Ti", "Ti", "Ti", "Ti", "Ti", "Ru", "Ru", "Ru", "Ru", "Ru", "Ru", "Ru", "Ru", "Ru", "Ti", "Ti", "Ti", "Ti", "Ti", "Ti", "Ti", "Ti", "Ti", "Ru", "Ru", "Ru", "Ru", "Ru", "Ru", "Ru", "Ru", "Ru", "Ti", "Ti", "Ti", "Ti", "Ti", "Ti", "Ti", "Ti", "Ti", "Ru", "Ru", "Ru", "Ru", "Ru", "Ru", "Ru", "Ru", "Ru"], "cartesian_positions_angstrom": [[-6.377, 5.86, -16.558], [-5.029, 8.54, -16.541], [-3.696, 4.524, -16.523], [0.322, 5.867, -16.515], [-1.028, 3.189, -16.523], [-1.029, 9.88, -16.491], [-2.352, 7.208, -16.495], [-3.699, 11.207, -16.479], [1.647, 8.541, -16.466], [-4.365, 6.52, -15.037], [-0.371, 1.175, -14.999], [0.981, 3.849, -14.99], [-3.022, 2.524, -14.965], [2.332, 6.539, -14.953], [-1.686, 5.191, -14.956], [-3.045, 9.208, -14.942], [-5.717, 3.871, -14.939], [-0.351, 7.87, -14.887], [-6.441, 5.892, -13.482], [0.405, 5.809, -13.431], [-1.086, 9.956, -13.398], [-5.001, 8.431, -13.394], [-3.689, 4.537, -13.352], [-1.023, 3.08, -13.344], [-2.485, 7.186, -13.305], [-3.721, 11.228, -13.186], [1.759, 8.598, -13.149], [-0.411, 7.887, -12.156], [-1.579, 5.107, -11.973], [2.396, 6.238, -11.792], [-4.629, 6.426, -11.749], [-3.522, 2.682, -11.47], [0.0, 1.411, -11.466], [-5.665, 4.008, -11.267], [-2.746, 9.334, -11.208], [-1.823, 1.967, -9.799], [1.275, 6.049, -9.636], [-1.198, 5.921, -9.621], [-6.017, 6.116, -9.66], [-2.08, 8.071, -8.806], [-5.97, 3.854, -8.647], [-1.918, 3.958, -8.401], [1.974, 8.027, -8.419], [1.968, 4.086, -8.367], [-0.124, 8.142, -7.162], [-3.915, 7.991, -7.159], [-7.952, 3.976, -7.131], [-4.028, 4.011, -7.121], [0.001, 3.971, -6.921], [-4.035, 2.039, -5.664], [-3.999, 6.014, -5.698], [-3.986, 9.993, -5.704], [0.016, 1.934, -5.632], [-0.024, 6.086, -5.69], [2.005, 6.015, -4.253], [-2.005, 2.005, -4.253], [-2.005, 6.015, -4.253], [-2.005, 10.024, -4.253], [-6.015, 6.015, -4.253], [2.005, 8.019, -2.835], [-2.005, 4.01, -2.835], [-2.005, 8.019, -2.835], [-6.015, 4.01, -2.835], [2.005, 4.01, -2.835], [-4.01, 8.019, -1.418], [4.01, 8.019, -1.418], [0.0, 4.01, -1.418], [0.0, 8.019, -1.418], [-4.01, 4.01, -1.418], [-4.01, 10.024, 0.0], [0.0, 2.005, 0.0], [0.0, 6.015, 0.0], [-4.01, 2.005, 0.0], [-4.01, 6.015, 0.0], [-2.005, 6.015, 1.418], [-2.005, 10.024, 1.418], [-6.015, 6.015, 1.418], [2.005, 6.015, 1.418], [-2.005, 2.005, 1.418], [-2.005, 8.019, 2.835], [-6.015, 4.01, 2.835], [2.005, 4.01, 2.835], [2.005, 8.019, 2.835], [-2.005, 4.01, 2.835], [0.0, 4.01, 4.253], [0.0, 8.019, 4.253], [-4.01, 4.01, 4.253], [-4.01, 8.019, 4.253], [0.0, 0.0, 4.253], [-0.007, 6.005, 5.691], [-3.959, 2.014, 5.691], [-4.003, 6.0, 5.72], [-4.039, 10.025, 5.688], [-0.014, 2.014, 5.64], [-1.992, 10.06, 7.015], [-6.073, 6.029, 7.056], [-1.941, 2.104, 7.125], [1.971, 5.985, 7.135], [-1.975, 5.924, 7.147], [-2.044, 8.036, 8.415], [2.072, 8.08, 8.498], [-6.063, 4.012, 8.464], [1.786, 3.949, 8.575], [-1.834, 4.002, 8.729], [0.031, 8.338, 9.72], [-4.166, 7.798, 9.722], [-4.011, 4.144, 9.785], [-4.01, 11.63, 9.937], [0.096, 3.992, 10.579], [-0.751, 10.327, 11.274], [-2.139, 8.185, 11.322], [-4.496, 9.598, 11.477], [-0.004, 6.612, 11.422], [-3.644, 5.915, 11.553], [-7.228, 4.6, 12.029], [-2.037, 1.653, 12.155], [1.22, 5.172, 13.116], [2.683, 7.53, 13.286], [-2.576, 10.414, 13.225], [-3.033, 3.664, 13.254], [-0.034, 2.661, 13.256], [-1.61, 6.215, 13.335], [-0.081, 8.774, 13.325], [-4.152, 7.828, 13.397], [-5.326, 5.229, 13.445], [-2.089, 1.685, 14.847], [-7.423, 4.405, 14.875], [-2.102, 8.362, 14.894], [-0.81, 4.388, 14.912], [-6.115, 7.11, 14.931], [-4.762, 3.037, 14.948], [-4.742, 9.745, 14.969], [0.579, 7.005, 14.959], [-3.468, 5.726, 15.043], [-0.106, 2.396, 16.43], [2.593, 7.719, 16.449], [1.225, 5.061, 16.463], [-2.746, 10.403, 16.459], [-2.786, 3.685, 16.474], [-0.091, 9.026, 16.461], [-1.448, 6.368, 16.494], [-4.113, 7.75, 16.516], [-5.446, 5.067, 16.523], [0.57, 7.047, 18.044], [-4.771, 9.734, 18.05], [-2.101, 8.388, 18.039], [-0.774, 4.377, 18.042], [-6.118, 7.065, 18.048], [-3.444, 5.718, 18.085], [-2.101, 1.7, 18.01], [-7.446, 4.387, 18.017], [-4.774, 3.038, 18.05], [1.235, 5.051, 19.594], [-4.111, 7.726, 19.609], [-1.437, 6.384, 19.605], [-0.099, 2.379, 19.567], [-5.445, 5.054, 19.604], [-2.773, 3.71, 19.591], [2.574, 7.722, 19.567], [-2.769, 10.397, 19.58], [-0.098, 9.055, 19.579], [0.567, 7.051, 21.131], [-4.778, 9.727, 21.145], [-2.105, 8.39, 21.143], [-0.768, 4.382, 21.143], [-6.113, 7.056, 21.148], [-3.438, 5.719, 21.177], [-2.103, 1.707, 21.117], [-7.449, 4.381, 21.112], [-4.774, 3.046, 21.144]]}, "structure_relaxed_in_r2scan": {"lattice_angstrom": [[4.01, 8.019, 0.0], [-8.019, 4.01, 0.0], [-3.119, -2.09, 39.174]], "species": ["Ti", "Ti", "Ti", "Ti", "Ti", "Ti", "Ti", "Ti", "Ti", "Ru", "Ru", "Ru", "Ru", "Ru", "Ru", "Ru", "Ru", "Ru", "Ti", "Ti", "Ti", "Ti", "Ti", "Ti", "Ti", "Ti", "Ti", "As", "As", "As", "As", "As", "As", "Ti", "Ga", "Ga", "Ga", "Ga", "Ga", "As", "As", "As", "As", "As", "Ga", "Ga", "Ga", "Ga", "Ga", "As", "As", "As", "As", "As", "Ga", "Ga", "Ga", "Ga", "Ga", "As", "As", "As", "As", "As", "Ga", "Ga", "Ga", "Ga", "Ga", "As", "As", "As", "As", "As", "Ga", "Ga", "Ga", "Ga", "Ga", "As", "As", "As", "As", "As", "Ga", "Ga", "Ga", "Ga", "Ga", "As", "As", "As", "As", "As", "Ga", "Ga", "Ga", "Ga", "Ga", "As", "As", "As", "As", "As", "Ga", "Ga", "Ga", "Ga", "Ga", "As", "Ti", "As", "As", "As", "As", "As", "Ti", "Ti", "Ti", "Ti", "Ti", "Ti", "Ti", "Ti", "Ti", "Ru", "Ru", "Ru", "Ru", "Ru", "Ru", "Ru", "Ru", "Ru", "Ti", "Ti", "Ti", "Ti", "Ti", "Ti", "Ti", "Ti", "Ti", "Ru", "Ru", "Ru", "Ru", "Ru", "Ru", "Ru", "Ru", "Ru", "Ti", "Ti", "Ti", "Ti", "Ti", "Ti", "Ti", "Ti", "Ti", "Ru", "Ru", "Ru", "Ru", "Ru", "Ru", "Ru", "Ru", "Ru"], "cartesian_positions_angstrom": [[-6.348, 5.802, -16.532], [-4.998, 8.486, -16.518], [-3.674, 4.474, -16.47], [0.332, 5.818, -16.496], [-1.012, 3.135, -16.516], [-0.998, 9.826, -16.442], [-2.329, 7.161, -16.451], [-3.666, 11.149, -16.462], [1.668, 8.483, -16.476], [-4.336, 6.475, -14.974], [-0.346, 1.116, -14.991], [0.998, 3.801, -14.995], [-2.994, 2.47, -14.932], [2.361, 6.477, -14.976], [-1.666, 5.139, -14.953], [-3.006, 9.152, -14.891], [-5.691, 3.813, -14.897], [-0.324, 7.813, -14.875], [-6.427, 5.857, -13.503], [0.404, 5.737, -13.433], [-0.976, 9.924, -13.358], [-5.005, 8.421, -13.427], [-3.675, 4.5, -13.32], [-1.0, 3.088, -13.396], [-2.425, 7.111, -13.286], [-3.712, 11.157, -13.218], [1.819, 8.448, -13.313], [-0.308, 7.847, -12.125], [-1.581, 4.999, -11.876], [2.393, 6.196, -11.762], [-4.642, 6.447, -11.765], [-3.706, 2.82, -11.217], [-0.025, 1.402, -11.51], [-5.738, 4.077, -11.248], [-2.674, 9.361, -11.211], [-1.852, 1.987, -9.844], [1.254, 6.084, -9.633], [-1.234, 5.927, -9.613], [-6.034, 6.131, -9.618], [-2.106, 8.105, -8.829], [-6.002, 3.858, -8.613], [-1.912, 3.95, -8.357], [1.959, 8.067, -8.412], [1.952, 4.112, -8.341], [-0.147, 8.182, -7.177], [-3.926, 8.018, -7.158], [-7.974, 4.001, -7.127], [-4.042, 4.017, -7.123], [-0.001, 3.983, -6.883], [-4.036, 2.055, -5.647], [-4.0, 6.027, -5.696], [-3.995, 10.013, -5.692], [0.012, 1.937, -5.61], [-0.026, 6.116, -5.684], [2.005, 6.015, -4.253], [-2.005, 2.005, -4.253], [-2.005, 6.015, -4.253], [-2.005, 10.024, -4.253], [-6.015, 6.015, -4.253], [2.005, 8.019, -2.835], [-2.005, 4.01, -2.835], [-2.005, 8.019, -2.835], [-6.015, 4.01, -2.835], [2.005, 4.01, -2.835], [-4.01, 8.019, -1.418], [4.01, 8.019, -1.418], [0.0, 4.01, -1.418], [0.0, 8.019, -1.418], [-4.01, 4.01, -1.418], [-4.01, 10.024, 0.0], [0.0, 2.005, 0.0], [0.0, 6.015, 0.0], [-4.01, 2.005, 0.0], [-4.01, 6.015, 0.0], [-2.005, 6.015, 1.418], [-2.005, 10.024, 1.418], [-6.015, 6.015, 1.418], [2.005, 6.015, 1.418], [-2.005, 2.005, 1.418], [-2.005, 8.019, 2.835], [-6.015, 4.01, 2.835], [2.005, 4.01, 2.835], [2.005, 8.019, 2.835], [-2.005, 4.01, 2.835], [0.0, 4.01, 4.253], [0.0, 8.019, 4.253], [-4.01, 4.01, 4.253], [-4.01, 8.019, 4.253], [0.0, 0.0, 4.253], [-0.007, 5.997, 5.684], [-3.948, 2.009, 5.673], [-3.989, 5.999, 5.705], [-4.036, 10.021, 5.68], [-0.012, 2.015, 5.633], [-1.976, 10.04, 6.999], [-6.06, 6.029, 7.039], [-1.938, 2.1, 7.126], [1.974, 5.942, 7.129], [-1.972, 5.896, 7.156], [-2.024, 8.018, 8.402], [2.053, 8.05, 8.458], [-6.041, 4.004, 8.408], [1.809, 3.92, 8.592], [-1.82, 3.98, 8.742], [0.034, 8.287, 9.738], [-4.119, 7.784, 9.741], [-4.013, 4.168, 9.795], [-4.007, 11.571, 9.864], [0.128, 3.916, 10.674], [-0.812, 10.381, 11.276], [-2.074, 8.219, 11.362], [-4.514, 9.566, 11.542], [0.223, 6.864, 11.745], [-3.552, 5.906, 11.569], [-7.251, 4.601, 11.894], [-2.075, 1.787, 12.074], [1.278, 5.062, 13.224], [2.576, 7.618, 13.166], [-2.717, 10.455, 13.32], [-2.932, 3.794, 13.322], [-0.056, 2.536, 13.37], [-1.569, 6.289, 13.423], [-0.133, 9.0, 13.419], [-4.132, 7.743, 13.421], [-5.387, 5.169, 13.411], [-2.102, 1.728, 14.848], [-7.453, 4.413, 14.896], [-2.118, 8.4, 14.911], [-0.797, 4.4, 14.913], [-6.122, 7.099, 14.936], [-4.788, 3.07, 14.939], [-4.783, 9.753, 14.898], [0.564, 7.041, 14.889], [-3.47, 5.737, 15.013], [-0.112, 2.396, 16.45], [2.573, 7.739, 16.397], [1.228, 5.075, 16.457], [-2.778, 10.415, 16.453], [-2.787, 3.71, 16.475], [-0.105, 9.054, 16.453], [-1.446, 6.39, 16.484], [-4.125, 7.756, 16.499], [-5.464, 5.07, 16.499], [0.562, 7.063, 18.012], [-4.789, 9.747, 18.027], [-2.115, 8.405, 18.026], [-0.779, 4.39, 18.03], [-6.128, 7.072, 18.041], [-3.455, 5.729, 18.063], [-2.114, 1.713, 17.992], [-7.463, 4.392, 18.013], [-4.789, 3.052, 18.032], [1.227, 5.058, 19.581], [-4.12, 7.735, 19.594], [-1.449, 6.392, 19.582], [-0.111, 2.385, 19.562], [-5.458, 5.062, 19.594], [-2.784, 3.722, 19.578], [2.562, 7.73, 19.548], [-2.785, 10.405, 19.574], [-0.111, 9.065, 19.562], [0.554, 7.061, 21.107], [-4.785, 9.733, 21.133], [-2.118, 8.399, 21.126], [-0.777, 4.388, 21.122], [-6.117, 7.064, 21.138], [-3.453, 5.729, 21.158], [-2.117, 1.715, 21.096], [-7.458, 4.389, 21.114], [-4.791, 3.055, 21.129]]}}], "notes_on_the_results": {"notes": ["in cells 1, 2 and 3 the two interfaces together are rich in the semiconductor's anions, as the search could choose among a face's endings and add atoms; a real contact with fewer to draw on could have another barrier", "the search could add or remove atoms at the chemical potentials given, as if from a reservoir, and the interface energy includes what that gained; had the two crystals been their only source, with pure elements left over, the same cells would give 2.09 J/m², or less if those elements reacted in turn", "the calculated gap is 0.2 to 0.4 eV narrower than the measured one"]}, "run_times": ["structure search with the learned potential PET-MAD, 4 runs (124 to 171 atoms): 608 to 1,048 s each on 16 vCPUs (AMD EPYC).", "r²SCAN relaxation in our DFT code, 3 runs (159 to 171 atoms): 274 to 1,500 s each on 16 vCPUs (AMD EPYC, Intel Xeon).", "r²SCAN single point in our DFT code (159 atoms): 531 s on 60 vCPUs (AMD EPYC).", "r²SCAN single point in our DFT code, 2 runs (170 to 171 atoms): 213 to 340 s each on 60 vCPUs (AMD EPYC, Intel Xeon)."]}